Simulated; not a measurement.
{"formula": "Ta3SeI3Br4", "space_group": "P3m1", "property": "Bader charges", "method": {"name": "r²SCAN+rVV10, with Bader's analysis of the density", "program": "our DFT code", "known_error": "In our tests on over 100 crystals, our DFT code's and VASP's mean charges of an element differed by 0.01 e in the median, and by about 0.3 e at most, in perchlorates, where our DFT code's match a calculation with all the electrons."}, "notes": ["Sites are numbered by element in the order of the structure's list, and are given only where an element's atoms differ by 0.05 e or more.", "A Bader charge is not an oxidation state: in a salt it's usually smaller, and in an alloy it also counts how the atoms share the space.", "Our own script averages the atoms' charges, and gives any maximum of the density on a bond between two like atoms of a non-metal or metalloid to those atoms.", "The values leave out spin–orbit coupling."], "caution": "The crystal's structure or ground state is in some doubt; see the notes after the results.", "values": {"mean_charges_e": {"Ta": 1.46, "Se": -0.74, "I": -0.47, "Br": -0.55}, "charges_of_unlike_sites_e": {"Br1": -0.63, "Br2": -0.53}, "mean_basin_volumes_Å3": {"Ta": 14.8, "Se": 27.7, "I": 37.5, "Br": 31.1}}, "structure": {"cell": {"a": 7.353, "c": 6.601}, "sites": [["Ta", "3d", 0.1307, 0.8693, 0], ["Se", "1a", 0, 0, 0.2862], ["I", "3d", 0.5024, 0.4976, 0.2384], ["Br", "1b", "1/3", "2/3", 0.7975], ["Br", "3d", 0.8335, 0.1665, 0.7453]], "relaxed_in": "r²SCAN+rVV10", "starting_structure": "a calculated one, made by putting other elements into a structure from the Materials Project or the Crystallography Open Database and relaxing it with the learned potential PET-OMat"}, "ground_state": {"method": "r²SCAN+rVV10", "program": "our DFT code", "energy_above_hull_meV_per_atom": 17, "magnetic_order": "none"}, "notes_on_the_results": {"notes": ["The remaining notes are on the crystal's structure and ground state.", "At its size, the gap in r²SCAN+rVV10 is typically 20 to 40% too narrow, by our tests, and can be under half the real one."]}, "run_times": {"this_property": ["Our DFT code, r²SCAN+rVV10 single point with Bader charges (11 atoms, 150 k-points): 54 s on 4 vCPUs (Intel Xeon)."]}}